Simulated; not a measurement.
{"formula": "La2NiGa", "space_group": "P2_1/m", "property": "relaxed structure and formation energy", "method": {"name": "r²SCAN", "program": "dft", "known_error": "On alloys and other crystals with few anions or none in our tests, it missed measured formation enthalpies by 0.05 eV per atom and volumes by 1.5% on average. Its competing phases and elements may have used any of our builds. Put on one zero, their energies agreed within 0.13 meV per atom in nine of ten, but about one magnetic run in fifty ended in another state."}, "notes": ["DFT took every step of the relaxation. No distortion of lower symmetry was looked for, except any that an order of spins or orbitals brings, so the crystal may be unstable against one.", "The hull is built from a list of measured and predicted phases of these elements, in the same method. Most of those were relaxed by a learned potential and then loosely by DFT, which in a few left the potential's cell as it was.", "In our tests the cohesive energies of 22 transition metals missed by 0.4 eV per atom on average, and a compound carries its elements' errors in proportion.", "The states at the Fermi level are averaged over about 0.1 eV.", "A label such as La1 counts that element's sites, in the structure's order.", "The formation energy is relative to double hcp La, ferromagnetic fcc Ni and α-Ga."], "caution": "Some of these results are doubtful; see the notes after them.", "structure": {"cell": {"a": 6.106, "b": 4.547, "c": 7.953, "beta": 112.17}, "sites": [["La", "2e", 0.1868, 0.25, 0.4348], ["La", "2e", 0.7401, 0.25, 0.9425], ["Ni", "2e", 0.2307, 0.25, 0.7776], ["Ga", "2e", 0.6125, 0.25, 0.2766]], "relaxed_in": "r²SCAN", "before_relaxation": {"source": "a guess, made by putting other elements into a known structure and scaling its cell", "space_group": "P2_1/m", "cell": {"a": 6.186, "b": 4.528, "c": 7.815, "beta": 111.34}, "sites": [["La", "2e", 0.176, 0.25, 0.4134], ["La", "2e", 0.7273, 0.25, 0.9316], ["Ni", "2e", 0.17, 0.25, 0.7885], ["Ga", "2e", 0.6223, 0.25, 0.2913]]}}, "values": {"formation_energy_eV_per_atom": -0.436, "energy_above_hull_meV_per_atom": 52, "cohesive_energy_eV_per_atom": 4.27, "band_gap_eV": 0.0, "states_at_fermi_level_per_eV_per_atom": 0.83, "unenhanced_sommerfeld_coefficient_mJ_per_K2_per_mol_of_atoms": 1.95, "density_g_per_cm3": 6.6, "volume_Å3_per_atom": 25.56, "magnetic_order": "none", "dimensions_of_bonding": 3, "is_polar": false, "nearest_neighbours_Å": {"Ni–Ga": 2.57, "La–Ni": 2.64}, "neighbours": {"La1": "3 Ni (1 at 2.64 and 2 at 3.36 Å), 4 Ga (2 at 3.13, 1 at 3.25 and 1 at 3.29 Å) and 5 La (2 at 3.64, 1 at 3.84 and 2 at 3.92 Å)", "La2": "4 Ni (1 at 2.88, 2 at 3.14 and 1 at 3.70 Å), 3 Ga (1 at 3.04 and 2 at 3.16 Å) and 5 La (2 at 3.73, 1 at 3.84 and 2 at 3.92 Å)", "Ni": "2 Ga at 2.57 Å and 7 La at 2.64 to 3.70 Å", "Ga": "2 Ni at 2.57 Å (125° apart) and 7 La at 3.04 to 3.29 Å"}, "lowest_mixture_of_other_formulas": [{"formula": "La5Ni2Ga3", "space_group": "Cmcm", "share_of_atoms": 0.595, "formation_energy_eV_per_atom": -0.533, "structure_is_by_analogy": true}, {"formula": "La12Ni6Ga", "space_group": "Im-3", "share_of_atoms": 0.226, "formation_energy_eV_per_atom": -0.27, "structure_is_from": "Alexandria"}, {"formula": "LaNiGa", "space_group": "P2_1/c", "share_of_atoms": 0.179, "formation_energy_eV_per_atom": -0.615, "structure_is_from": "the Materials Project"}], "energy_above_that_mixture_meV_per_atom": 52, "lower_form_from_a_second_start": {"space_group": "P2_1/m", "cell": {"a": 5.804, "b": 4.527, "c": 8.997, "beta": 121.09}, "sites": [["La", "2e", 0.2018, 0.25, 0.4393], ["La", "2e", 0.759, 0.25, 0.9862], ["Ni", "2e", 0.2193, 0.25, 0.7657], ["Ga", "2e", 0.582, 0.25, 0.2644]]}}, "notes_on_the_results": {"notes": ["The crystal's relaxation moved far from the starting structure.", "Started from a learned potential's guess instead, DFT relaxes the crystal into another form, with space group P2_1/m and 25.31 Å³ per atom, which is 5 meV per atom lower.", "Neighbours in that form: La1 has 3 Ni (1 at 2.88 and 2 at 3.14 Å), 4 Ga (1 at 3.09, 2 at 3.22 and 1 at 3.31 Å) and 5 La (1 at 3.52, 2 at 3.79 and 2 at 3.80 Å). La2 has 3 Ni (1 at 2.71 and 2 at 3.14 Å), 3 Ga (2 at 3.09 and 1 at 3.16 Å) and 3 La (2 at 3.51 and 1 at 3.52 Å). Ni has 2 Ga at 2.62 Å and 6 La (1 at 2.71, 1 at 2.88 and 4 at 3.14 Å). Ga has 2 Ni at 2.62 Å (120° apart) and 7 La at 3.09 to 3.31 Å.", "The other values and the later notes are of the crystal, and not of that form.", "Another structure of this formula, one from Alexandria in space group P2_1/m too but with its atoms arranged differently, lies 38 meV per atom below the crystal. That structure has a formation energy of −0.474 eV per atom and 25.0 Å³ per atom, and is listed with 8 atoms in its primitive cell. On its own mesh of k-points, that structure's gap is zero in r²SCAN.", "No lower state came from starting with parallel spins."]}, "run_times": {"relaxation_and_ground_state": ["The learned potential PET-OMat, first guess at the structure, which DFT may not use (8 atoms): 12 s on 4 vCPUs (Intel Xeon).", "r²SCAN single point, 19 runs (8 atoms): from 17 s (160 k-points, light settings) to 88 s (50 k-points, spin-polarised) on 4 vCPUs (Intel Xeon), summing to 14 min.", "r²SCAN single point, 6 runs: from 7 s (8 atoms, 480 k-points) to 16 s (8 atoms, 420 k-points) on 16 vCPUs, summing to 61 s.", "r²SCAN relaxation, 3 runs (8 atoms): from 8 s (200 k-points, 6 steps) to 16 s (196 k-points, 4 steps) on 16 vCPUs, summing to 37 s.", "r²SCAN relaxation (8 atoms, 72 k-points, 9 steps): 45 s on 4 vCPUs (Intel Xeon).", "r²SCAN single point with band energies (8 atoms, 240 k-points, bands at 335 k-points): 23 s on 16 vCPUs (Intel Xeon).", "Together these used 90 vCPU-minutes."]}}